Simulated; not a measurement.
{"formula": "TaNi2B4", "space_group": "Immm", "property": "Bader charges", "method": {"name": "r²SCAN, with Bader's analysis of the density", "program": "our DFT code", "known_error": "In our tests on over 100 crystals, our DFT code's and VASP's mean charges of an element differed by 0.01 e in the median, and by about 0.3 e at most, in perchlorates, where our DFT code's match a calculation with all the electrons."}, "notes": ["Sites are numbered by element in the order of the structure's list, and are given only where an element's atoms differ by 0.05 e or more.", "A Bader charge is not an oxidation state: in a salt it's usually smaller, and in an alloy it also counts how the atoms share the space.", "Our own script averages the atoms' charges, and gives any maximum of the density on a bond between two like atoms of a non-metal or metalloid to those atoms.", "Electrons between the atoms, as in an electride, count as an atom's unless the density has a maximum there.", "The values leave out spin–orbit coupling."], "structure": {"cell": {"a": 3.028, "b": 3.182, "c": 12.459}, "sites": [["Ta", "2a", 0, 0, 0], ["Ni", "4j", 0.5, 0, 0.1879], ["B", "4i", 0, 0, 0.4261], ["B", "4j", 0.5, 0, 0.3537]], "relaxed_in": "r²SCAN", "starting_structure": "a calculated one from the Alexandria database"}, "values": {"mean_charges_e": {"Ta": 1.65, "Ni": 0.25, "B": -0.54}, "charges_of_unlike_sites_e": {"B1": -0.72, "B2": -0.35}, "mean_basin_volumes_Å3": {"Ta": 10.6, "Ni": 9.6, "B": 7.5}}, "ground_state": {"method": "r²SCAN", "program": "our DFT code", "energy_above_hull_meV_per_atom": 39, "magnetic_order": "none"}, "run_times": {"this_property": ["Our DFT code, r²SCAN single point with Bader charges (7 atoms, 1,600 k-points): 18 s on 4 vCPUs (AMD EPYC)."]}}